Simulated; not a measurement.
{"formula": "Ca3Pd4Ge4", "space_group": "Immm", "property": "electric field gradients and quadrupole couplings", "method": {"name": "r²SCAN", "program": "our DFT code", "known_error": "In our tests on 74 crystals, 83 quadrupole couplings of various elements lay typically 10% from the measured ones, and within 25% four times in five, though small ones can be far off."}, "notes": ["The gradients are for atoms at rest. Vzz is the tensor's principal value of largest size. A coupling is the size of eQVzz/h, for the isotope's tabulated quadrupole moment Q (Stone, IAEA, INDC(NDS)-0833, 2021). A site's number counts its element's sites in the structure's order."], "caution": "Some of these results are doubtful; see the notes after them.", "values": {"sites": {"Ca1": {"Vzz_1e21_V_per_m2": 0.92, "asymmetry": 0.6, "Vzz_axis": "along b", "isotope": "43Ca", "quadrupole_coupling_size_MHz": 0.909, "highest_NQR_line_MHz": 0.187}, "Ca2": {"Vzz_1e21_V_per_m2": -0.31, "asymmetry": 0.08, "Vzz_axis": "along a", "isotope": "43Ca", "quadrupole_coupling_size_MHz": 0.302, "highest_NQR_line_MHz": 0.065}, "Pd1": {"Vzz_1e21_V_per_m2": 4.3, "asymmetry": 0.12, "isotope": "105Pd", "quadrupole_coupling_size_MHz": 68.6, "highest_NQR_line_MHz": 20.5}, "Pd2": {"Vzz_1e21_V_per_m2": 10.2, "asymmetry": 0.28, "isotope": "105Pd", "quadrupole_coupling_size_MHz": 162, "highest_NQR_line_MHz": 47.9}, "Ge1": {"Vzz_1e21_V_per_m2": -4.59, "asymmetry": 0.69, "isotope": "73Ge", "quadrupole_coupling_size_MHz": 21.7, "highest_NQR_line_MHz": 3.48}, "Ge2": {"Vzz_1e21_V_per_m2": -2.22, "asymmetry": 0.71, "isotope": "73Ge", "quadrupole_coupling_size_MHz": 10.5, "highest_NQR_line_MHz": 1.68}}}, "structure": {"cell": {"a": 4.245, "b": 4.28, "c": 24.65}, "sites": [["Ca", "2a", 0, 0, 0], ["Ca", "4j", 0.5, 0, 0.3551], ["Pd", "4i", 0, 0, 0.2492], ["Pd", "4j", 0.5, 0, 0.0978], ["Ge", "4i", 0, 0, 0.4512], ["Ge", "4j", 0.5, 0, 0.1967]], "relaxed_in": "r²SCAN", "starting_structure": "a calculated one from the Open Quantum Materials Database"}, "ground_state": {"method": "r²SCAN", "program": "our DFT code", "energy_above_hull_meV_per_atom": 26, "magnetic_order": "none"}, "notes_on_the_results": {"notes": ["At Ca2, a coarser mesh of k-points changes the gradient by 7%.", "The gradient at Pd1 and Pd2 is what is left of large parts that cancel. In our repeats of gradients over 0.3 × 10²¹ V/m² that passed our other checks, our DFT code's and VASP's sizes differed by over a quarter at 3 of 36 sites of Pd and 12 of 55 of Pt.", "At Pd1, Pd2, Ge1 and Ge2, a coarser mesh of k-points may change the gradient by up to a quarter, or by 0.04 × 10²¹ V/m² where it is small."]}, "run_times": {"this_property": ["Our DFT code, r²SCAN single point with electric field gradients (11 atoms, 880 k-points): 15 s on 16 vCPUs (AMD EPYC).", "Our DFT code, r²SCAN single point with electric field gradients (11 atoms, 400 k-points): 27 s on 4 vCPUs (AMD EPYC).", "Together these used 5.8 vCPU-minutes."]}}